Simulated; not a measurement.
{"material": "amorphous SiO₂/largely crystalline HfO₂ with an oxide layer of 75% Zr and 25% Sn", "family": "dipole layers between amorphous silica and largely crystalline hafnia", "design": {"dopant": "Zr", "codopant": "Sn", "share": 25}, "added_cations_1e14_per_cm2": {"Sn": 1.81, "Zr": 5.44}, "method": "Learned potentials made this structure. NEP89 quenched the two films, and PET-MAD relaxed them, and then, with every mass set to 25 u, melted the middle of the stack at 5000 K, held it at 3200 K for 4.5 ps, cooled it to 1400 K in 9 ps and then to 100 K, and relaxed it. r²SCAN at 500 eV (PAW, Γ point, dipole correction) then relaxed it for up to 12 steps, towards 0.12 eV/Å. Atoms tagged 0 stayed where the potentials put them, and those tagged 2 moved as one body. The undoped stacks' and crystalline oxides' values were calculated beforehand in the DFT code, with the same PAW files. A threshold shift is the vacuum step of a blank, which is the same stack with a layer of HfO₂, less this stack's.", "check_against_measurements": "This method missed its check: for six elements, differences between mean shifts were 0.32 V off, where 0.25 was allowed and predicting no change gives 0.44. That supports a large change's direction, and not its size. The other quantities are unchecked. No measured shift was compared for Sn. No measured shift was compared for Zr.", "limits": "There is no silicon channel, gate metal or fixed charge, and the layer was put at the interface by hand. The potentials have no explicit long-range electrostatics. PET-MAD's energies favour large dipoles more than r²SCAN's do, so it probably exaggerates differences between layers. The slab's free faces can set its gap. The melt's height is fixed by an assumed volume for each oxide, which the added thickness mostly repeats.", "note": "This is one small glass. Its step scatters from glass to glass by 0.6 to 1.2 V, depending on the layer, so only the mean of many is a prediction. A state's shares are as the DFT code divides it among the atoms, and another division would give other shares.", "zero_of_the_shifts": "The blank only adds HfO₂ to HfO₂, which should shift nothing, yet its vacuum step lies 0.26 ± 0.05 V from that of the stack with no layer, for an unknown cause. So the zero of these shifts is unsure by about that much, and those from the blank were mostly more negative than the measured ones. This layer's mean shift is negative from the blank and positive from the stack with no layer, so the calculation doesn't show which way it moves a threshold.", "threshold_shift_of_all_cells_V": {"mean": -0.15, "standard_error": 0.069, "cells": 124, "mean_from_the_stack_with_no_layer": 0.107}, "r2SCAN": {"vacuum_step_hafnia_less_silica_eV": -1.476, "slab_gap_eV": 3.681, "highest_filled_state_shares": {"O": 0.94, "Si": 0.0, "Hf": 0.06, "Zr": 0.01, "Sn": 0.0}, "lowest_empty_state_shares": {"O": 0.59, "Si": 0.04, "Hf": 0.01, "Zr": 0.05, "Sn": 0.32}, "threshold_shift_V": 0.478, "largest_force_left_eV_per_angstrom": 0.075, "dopants": {"Sn": {"effective_coordination_number": 3.96, "oxygen_bond_angstrom": 1.951, "share_of_its_oxygens_on_Si": 0.5, "share_of_its_oxygens_on_Hf": 0.0}, "Zr": {"effective_coordination_number": 5.26, "oxygen_bond_angstrom": 2.084, "share_of_its_oxygens_on_Si": 0.08, "share_of_its_oxygens_on_Hf": 0.72}}, "Si_O_Si_bridges": 44, "oxygens_on_one_Si": 8, "O_O_bonds": 0}, "structure_from_the_learned_potentials": {"cell_angstrom": [10.5, 10.5, 30.0], "elements": "O O Si Si Si Si O Si O O O Si O O O O O O O O Si Si Si Si O O O O O O O Si O O O O O O Si O Si O O O Si Si Si Si O O Si Si Si O O O Si O O O O O O Si Si Si O O O O O O Hf O O O Hf O Hf O O Hf Hf O Hf O O O O Hf O Hf Hf O O O O O O O O O O O O O O O O Hf O O Hf Hf O Hf O O O O Hf Hf Hf O Hf Hf Hf Hf O O O O O O Hf O O O O Hf Hf O O Hf Zr Sn O O O O O Zr O Zr O O O Zr Zr O Sn O Zr O O O O O", "tags": "010000111110011101010010010000100010011011011011111011111011000100110000112111222221222122211122112221212111111212222112121212211211222112112121111111111111111111111111", "positions_angstrom": [[1.488, 1.186, 7.251], [3.227, 1.288, 10.206], [5.208, 3.607, 6.595], [2.001, 6.512, 8.816], [0.108, 1.765, 7.946], [2.524, 10.424, 7.025], [1.034, 1.994, 11.937], [8.328, 10.205, 12.595], [2.389, 3.636, 10.481], [4.661, 9.774, 10.667], [6.708, 3.806, 10.175], [10.142, 4.735, 8.245], [2.964, 9.984, 8.544], [3.83, 6.062, 14.977], [9.091, 7.307, 10.255], [3.62, 3.917, 17.532], [0.076, 7.246, 5.452], [9.364, 0.857, 12.947], [6.92, 10.474, 6.464], [6.743, 8.284, 10.645], [5.449, 0.636, 6.798], [6.545, 5.991, 6.737], [3.566, 4.346, 11.329], [3.738, 6.014, 6.46], [5.057, 3.62, 8.212], [8.997, 2.631, 11.11], [7.717, 6.801, 5.981], [5.443, 2.107, 6.118], [2.614, 6.814, 5.628], [1.752, 9.341, 6.093], [2.269, 7.131, 10.27], [5.653, 4.68, 9.275], [9.348, 0.839, 7.436], [1.266, 7.563, 7.82], [0.388, 6.1, 11.751], [9.539, 5.99, 7.425], [3.376, 6.123, 8.045], [5.279, 8.135, 12.719], [8.244, 3.968, 10.621], [9.103, 8.836, 6.566], [5.806, 9.169, 11.62], [0.597, 1.786, 9.49], [10.342, 3.314, 7.465], [8.336, 9.406, 13.989], [8.174, 3.096, 14.303], [9.23, 7.217, 6.381], [1.842, 2.11, 10.499], [8.734, 7.92, 14.475], [4.547, 5.168, 10.331], [9.042, 4.449, 9.334], [9.967, 2.211, 12.347], [4.172, 0.146, 9.423], [1.878, 6.689, 11.786], [7.036, 2.65, 13.193], [8.386, 5.16, 11.696], [2.161, 7.881, 12.843], [9.316, 6.474, 11.671], [7.96, 9.428, 8.661], [10.023, 7.816, 15.454], [8.915, 9.648, 11.179], [6.523, 4.466, 6.169], [3.907, 4.44, 6.032], [3.986, 0.092, 6.278], [8.207, 8.674, 10.091], [1.427, 7.761, 6.203], [8.323, 10.082, 7.234], [4.308, 3.286, 12.246], [2.888, 5.494, 12.274], [5.176, 6.732, 6.27], [1.083, 5.178, 8.856], [6.45, 5.825, 8.388], [5.37, 0.556, 8.417], [0.275, 6.971, 17.087], [1.337, 3.111, 15.735], [7.457, 4.355, 22.726], [4.246, 8.482, 18.523], [5.507, 4.646, 18.634], [5.648, 5.807, 20.689], [7.457, 8.136, 24.105], [0.462, 6.889, 22.524], [3.957, 4.361, 22.736], [5.708, 5.471, 23.009], [3.955, 8.139, 24.111], [8.118, 1.936, 15.452], [5.707, 0.227, 23.018], [0.457, 4.36, 22.735], [9.207, 1.59, 24.498], [3.968, 8.754, 15.582], [2.206, 1.595, 24.505], [3.957, 2.891, 24.129], [5.707, 1.592, 24.496], [0.518, 6.854, 20.372], [7.258, 7.04, 20.303], [2.131, 2.932, 20.796], [2.207, 9.287, 24.542], [2.207, 4.039, 24.548], [4.206, 2.558, 15.121], [5.714, 0.591, 16.886], [9.203, 4.035, 24.547], [0.46, 9.614, 22.725], [3.949, 1.642, 22.542], [0.552, 5.271, 19.084], [2.206, 6.844, 24.489], [1.948, 5.847, 16.671], [7.456, 1.637, 22.54], [5.588, 8.436, 20.749], [4.38, 3.444, 19.834], [0.53, 0.381, 18.706], [5.76, 0.712, 20.82], [3.823, 1.675, 20.501], [5.486, 6.19, 17.137], [3.945, 6.89, 22.525], [7.244, 2.002, 17.249], [0.459, 8.137, 24.11], [5.709, 9.283, 24.537], [2.207, 0.233, 23.023], [7.457, 9.61, 22.719], [4.464, 0.307, 13.833], [7.262, 8.4, 18.9], [3.955, 9.614, 22.726], [2.203, 9.745, 18.737], [0.457, 2.89, 24.13], [5.839, 9.752, 19.125], [9.208, 6.84, 24.477], [2.416, 4.306, 19.317], [9.207, 5.471, 23.009], [2.207, 5.477, 23.014], [3.929, 7.277, 20.427], [9.215, 2.667, 17.694], [5.71, 4.037, 24.548], [9.108, 5.985, 20.782], [2.244, 0.529, 16.712], [5.705, 6.843, 24.476], [0.459, 1.642, 22.543], [7.457, 2.888, 24.126], [2.273, 5.735, 20.922], [9.295, 0.498, 20.943], [9.206, 9.28, 24.535], [9.437, 3.017, 20.434], [7.731, 1.696, 20.465], [9.208, 0.227, 23.018], [2.127, 8.252, 20.223], [7.455, 6.884, 22.522], [0.504, 1.654, 20.368], [2.986, 4.172, 15.73], [5.208, 2.064, 13.433], [3.891, 0.43, 18.936], [6.714, 10.413, 12.235], [2.159, 0.386, 20.857], [7.097, 3.212, 19.284], [7.463, 7.325, 15.262], [9.075, 4.395, 18.929], [9.657, 3.225, 13.582], [0.578, 1.827, 17.026], [1.901, 8.293, 17.373], [3.702, 5.973, 18.891], [7.403, 5.648, 18.756], [7.36, 5.7, 16.361], [4.059, 0.4, 15.83], [6.379, 3.777, 16.972], [3.819, 7.716, 13.891], [1.217, 2.803, 18.557], [3.644, 7.11, 16.998], [10.248, 7.786, 18.84], [7.792, 4.557, 14.828], [7.421, 0.62, 18.801], [8.983, 7.228, 13.03], [9.294, 5.519, 17.097]]}, "structure_after_r2SCAN": {"cell_angstrom": [10.5, 10.5, 30.0], "elements": "O O Si Si Si Si O Si O O O Si O O O O O O O O Si Si Si Si O O O O O O O Si O O O O O O Si O Si O O O Si Si Si Si O O Si Si Si O O O Si O O O O O O Si Si Si O O O O O O Hf O O O Hf O Hf O O Hf Hf O Hf O O O O Hf O Hf Hf O O O O O O O O O O O O O O O O Hf O O Hf Hf O Hf O O O O Hf Hf Hf O Hf Hf Hf Hf O O O O O O Hf O O O O Hf Hf O O Hf Zr Sn O O O O O Zr O Zr O O O Zr Zr O Sn O Zr O O O O O", "tags": "010000111110011101010010010000100010011011011011111011111011000100110000112111222221222122211122112221212111111212222112121212211211222112112121111111111111111111111111", "positions_angstrom": [[1.488, 1.186, 7.251], [3.207, 1.284, 10.203], [5.208, 3.607, 6.595], [2.001, 6.512, 8.816], [0.108, 1.765, 7.946], [2.524, 10.424, 7.025], [1.025, 2.076, 11.952], [8.335, 10.308, 12.594], [2.392, 3.652, 10.454], [4.681, 9.791, 10.667], [6.714, 3.839, 10.19], [10.142, 4.735, 8.245], [2.964, 9.984, 8.544], [3.826, 6.262, 15.052], [9.144, 7.398, 10.315], [3.615, 4.163, 17.636], [0.076, 7.246, 5.452], [9.354, 0.967, 12.964], [6.92, 10.474, 6.464], [6.79, 8.337, 10.718], [5.449, 0.636, 6.798], [6.545, 5.991, 6.737], [3.56, 4.359, 11.316], [3.738, 6.014, 6.46], [5.057, 3.62, 8.212], [8.998, 2.728, 11.148], [7.717, 6.801, 5.981], [5.443, 2.107, 6.118], [2.614, 6.814, 5.628], [1.752, 9.341, 6.093], [2.268, 7.126, 10.274], [5.653, 4.68, 9.275], [9.348, 0.839, 7.436], [1.266, 7.563, 7.82], [0.405, 6.138, 11.804], [9.539, 5.99, 7.425], [3.376, 6.123, 8.045], [5.284, 8.246, 12.778], [8.241, 4.052, 10.639], [9.103, 8.836, 6.566], [5.828, 9.242, 11.649], [0.586, 1.796, 9.496], [10.342, 3.314, 7.465], [8.366, 9.512, 13.985], [8.157, 3.286, 14.34], [9.23, 7.217, 6.381], [1.836, 2.13, 10.503], [8.755, 8.041, 14.514], [4.546, 5.18, 10.324], [9.042, 4.491, 9.341], [9.966, 2.321, 12.382], [4.172, 0.146, 9.423], [1.906, 6.705, 11.804], [7.018, 2.862, 13.222], [8.38, 5.258, 11.699], [2.195, 7.921, 12.839], [9.342, 6.55, 11.727], [7.96, 9.428, 8.661], [10.023, 7.977, 15.527], [8.923, 9.767, 11.173], [6.523, 4.466, 6.169], [3.907, 4.44, 6.032], [3.986, 0.092, 6.278], [8.235, 8.739, 10.12], [1.427, 7.761, 6.203], [8.323, 10.082, 7.234], [4.29, 3.264, 12.2], [2.895, 5.495, 12.28], [5.176, 6.732, 6.27], [1.083, 5.178, 8.856], [6.45, 5.825, 8.388], [5.37, 0.556, 8.417], [0.271, 7.184, 17.204], [1.359, 3.322, 15.836], [7.425, 4.704, 22.836], [4.215, 8.766, 18.602], [5.494, 4.924, 18.743], [5.624, 6.121, 20.781], [7.426, 8.485, 24.215], [0.43, 7.238, 22.633], [3.925, 4.71, 22.845], [5.676, 5.82, 23.119], [3.923, 8.488, 24.22], [8.039, 2.138, 15.497], [5.676, 0.576, 23.127], [0.425, 4.709, 22.845], [9.175, 1.939, 24.608], [3.902, 8.967, 15.622], [2.174, 1.944, 24.615], [3.925, 3.24, 24.239], [5.675, 1.941, 24.605], [0.487, 7.168, 20.467], [7.247, 7.337, 20.39], [2.1, 3.237, 20.884], [2.175, 9.636, 24.652], [2.175, 4.388, 24.658], [4.217, 2.766, 15.191], [5.677, 0.816, 16.986], [9.172, 4.384, 24.657], [0.428, 9.963, 22.835], [3.918, 1.991, 22.652], [0.538, 5.61, 19.15], [2.174, 7.194, 24.598], [1.951, 6.076, 16.765], [7.424, 1.986, 22.65], [5.552, 8.746, 20.847], [4.354, 3.744, 19.949], [0.536, 0.672, 18.815], [5.733, 1.028, 20.939], [3.798, 1.976, 20.611], [5.47, 6.433, 17.214], [3.913, 7.239, 22.634], [7.218, 2.243, 17.313], [0.427, 8.486, 24.22], [5.677, 9.632, 24.647], [2.175, 0.582, 23.133], [7.425, 9.959, 22.829], [4.478, 0.484, 13.924], [7.225, 8.688, 18.991], [3.923, 9.963, 22.835], [2.202, 10.017, 18.825], [0.425, 3.239, 24.24], [5.807, 10.044, 19.228], [9.176, 7.189, 24.587], [2.387, 4.598, 19.41], [9.175, 5.82, 23.119], [2.175, 5.826, 23.124], [3.906, 7.57, 20.522], [9.17, 2.904, 17.766], [5.678, 4.386, 24.658], [9.087, 6.298, 20.898], [2.253, 0.765, 16.838], [5.673, 7.192, 24.586], [0.427, 1.991, 22.652], [7.425, 3.237, 24.236], [2.244, 6.044, 21.02], [9.264, 0.809, 21.046], [9.174, 9.629, 24.645], [9.416, 3.312, 20.516], [7.692, 2.0, 20.566], [9.177, 0.576, 23.128], [2.107, 8.552, 20.322], [7.423, 7.233, 22.631], [0.479, 1.95, 20.474], [3.003, 4.39, 15.823], [5.219, 2.23, 13.517], [3.873, 0.716, 19.058], [6.719, 10.505, 12.247], [2.134, 0.704, 20.977], [7.075, 3.518, 19.394], [7.456, 7.501, 15.298], [9.052, 4.664, 19.01], [9.643, 3.339, 13.615], [0.565, 2.08, 17.146], [1.878, 8.523, 17.489], [3.682, 6.257, 18.986], [7.395, 5.939, 18.846], [7.343, 5.902, 16.422], [4.041, 0.609, 15.918], [6.37, 4.021, 17.064], [3.813, 7.894, 13.951], [1.139, 3.13, 18.658], [3.619, 7.355, 17.092], [10.204, 8.064, 18.926], [7.817, 4.748, 14.886], [7.375, 0.917, 18.913], [9.024, 7.296, 13.096], [9.269, 5.739, 17.176]]}, "run_times": ["melt and quench of 2 cells with the learned potential PET-MAD, 64 runs (168 atoms): 4,384 to 7,392 s each on 4 vCPUs (AMD EPYC).", "r²SCAN relaxation, 128 runs (168 atoms): 112 to 1,447 s each on 16 vCPUs (AMD EPYC, Intel Xeon).", "HSE06 single point, 4 runs (168 atoms): 461 to 690 s each on 16 vCPUs (AMD EPYC, Intel Xeon)."]}